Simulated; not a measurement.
{"material": "ScNi on InP(001)", "family": "metallic compounds on III–V and II–VI semiconductors", "design": {"semiconductor": "InP", "face": "(001)", "contact": "ScNi"}, "name": "ScNi on InP(001)", "semiconductor": "InP", "semiconductor_face": "(001)", "contact": "ScNi", "contact_structure": "relaxed from COD 1523178", "contact_space_group": "Pm-3m", "spin": "none, so any magnetic order is left out", "terminating_element": null, "segregated_element": null, "method": "Periodic cells of alternating semiconductor and contact, each with two interfaces and its own orientation of the contact, which takes the strain. The learned potential PET-MAD chose each cell's endings and arrangement. Our DFT code then relaxed all but the semiconductor's middle in r²SCAN (PAW, 480 eV). A barrier joins r²SCAN's Fermi level to the bulk's HSE06 band edges through the electrostatic potential in that middle, with spin–orbit coupling in the valence edge. It and the interface energy are means of the cell's two interfaces. The interface energy is against the bulk semiconductor and the strained contact, whose strain energy is the learned potential's, at the chemical potentials given, which are in the middle of any range that is left free, and against the pure element for any added atoms. That with no reservoir has each cell at the potentials that favour it least, of those that the two crystals allow. A relaxation has settled once its forces are under 0.12 eV/Å and the next step promises under 0.03 eV, or once they are under 0.35 eV/Å and two steps have gained under 0.03 eV.", "check_against_measurements": {"summary": "This method failed its comparison with measurements on such contacts. Against 47 published barriers of cleanly laid contacts on III–V crystals, nearly all pure metals and two on an antimony-covered face, it was 0.30 eV off (root mean square), and 0.19 eV too low on average. The difference between two contacts on one crystal was 0.22 eV off, which is worse than the 0.17 eV of predicting none, though the difference between two semiconductors under one metal did beat that. These compounds, the ordered alloys and interface energies are unchecked. So these values are this method's, and aren't known to be a real contact's.", "properties": {}}, "notes": ["every interface is clean and at 0 K; the search lets the outer 3 to 4 Å of each crystal mix, which for a reactive metal can take up most or all of the contact, as that may be only 11 Å thick", "the search is short and can miss the lowest arrangement, and the barriers have no image lowering or band bending", "the k-mesh is shifted to leave out the zone's centre, so states at a band's very edge aren't sampled; a negative barrier means that the Fermi level lies in the band, and its size is rough", "VASP supplied the band edges' small steps from the k-mesh to the true extrema, and the spin–orbit shift"], "caution": "Some of these results are doubtful; see the notes after them.", "electron_barrier_eV": 0.06, "hole_barrier_eV": 1.28, "hse06_band_gap_eV": 1.34, "interface_energy_J_per_m2": -1.09, "interface_energy_with_no_reservoir_J_per_m2": -0.65, "values_are": "means over the cells", "cells_without_a_result": 0, "barrier_standard_error_eV": 0.07, "barrier_standard_error_is": "from the 0.14 eV by which such a contact's cells usually scatter", "chemical_potentials_against_the_elements_eV": {"In": -0.38, "P": -0.38, "Sc": -0.49, "Ni": -0.49}, "cells": [{"contact_face": "(110)", "contact_strains_percent": [4.9, -1.1], "area_angstrom2": 87.1, "formula": "In40Ni42P46Sc42", "electron_barrier_eV": 0.04, "hole_barrier_eV": 1.29, "interface_energy_J_per_m2": -1.08, "rough_electron_barriers_at_the_semiconductors_upper_and_lower_faces_from_the_field_in_its_middle_eV": [-0.07, 0.15], "k_mesh": [4, 4, 1], "largest_force_eV_per_angstrom": 0.046, "relaxation_settled": true, "thickest_mixed_layer_angstrom": 3.4, "contact_atoms": 84, "contact_atoms_over_3.6_angstrom_from_the_semiconductors": 37, "structure_from_the_learned_potential": {"lattice_angstrom": [[4.174, 8.349, 0.0], [-8.349, 4.174, 0.0], [0.359, 0.926, 39.567]], "species": ["Ni", "Ni", "Ni", "Sc", "Ni", "Ni", "Sc", "Sc", "Sc", "Sc", "Sc", "Ni", "P", "P", "P", "Ni", "Sc", "Ni", "Sc", "Ni", "Sc", "Ni", "Ni", "P", "Sc", "P", "Sc", "In", "Sc", "In", "In", "In", "In", "P", "P", "P", "P", "P", "In", "In", "In", "In", "In", "P", "P", "P", "P", "P", "In", "In", "In", "In", "In", "P", "P", "P", "P", "P", "In", "In", "In", "In", "In", "P", "P", "P", "P", "P", "In", "In", "In", "In", "In", "P", "P", "P", "P", "P", "In", "In", "In", "In", "In", "P", "P", "P", "P", "P", "In", "In", "In", "In", "In", "P", "P", "P", "P", "P", "In", "In", "In", "Sc", "In", "Sc", "In", "Sc", "Ni", "Ni", "P", "Ni", "Ni", "Sc", "Sc", "Ni", "Ni", "Ni", "Sc", "P", "P", "P", "P", "P", "Sc", "Ni", "Sc", "Sc", "Ni", "Sc", "Ni", "Ni", "Sc", "Sc", "Ni", "Ni", "Ni", "Ni", "Ni", "Ni", "Ni", "Ni", "Sc", "Sc", "Sc", "Sc", "Sc", "Sc", "Ni", "Ni", "Ni", "Ni", "Ni", "Ni", "Sc", "Sc", "Sc", "Sc", "Sc", "Sc", "Ni", "Ni", "Ni", "Ni", "Ni", "Ni", "Sc", "Sc", "Sc", "Sc", "Sc", "Sc"], "cartesian_positions_angstrom": [[-1.693, 1.988, -15.665], [-4.392, 3.258, -15.512], [0.448, 6.045, -15.385], [2.786, 7.408, -15.294], [-5.231, 8.949, -15.282], [-7.457, 4.822, -15.217], [-2.605, 10.453, -15.107], [-2.108, 4.663, -15.254], [-4.98, 5.851, -15.07], [0.717, 3.346, -15.096], [0.188, 9.015, -15.12], [-1.774, 7.32, -15.124], [-3.488, 8.031, -14.089], [1.685, 5.422, -13.555], [-3.927, 12.182, -13.294], [-5.572, 7.605, -13.186], [-1.422, 1.78, -13.207], [-1.712, 9.023, -12.957], [-4.426, 3.284, -12.928], [-7.048, 5.73, -12.899], [-0.51, 6.614, -12.909], [-3.274, 6.162, -12.827], [2.078, 7.542, -12.659], [-1.878, 4.337, -12.638], [-4.312, 9.816, -12.439], [0.458, 9.113, -12.349], [0.634, 3.79, -11.561], [-5.313, 6.085, -11.001], [-8.14, 4.392, -10.724], [-2.296, 10.198, -10.401], [-2.016, 2.204, -10.329], [-2.456, 6.314, -10.339], [2.251, 6.421, -10.232], [2.002, 4.062, -9.137], [-6.18, 4.165, -9.028], [-2.136, 4.253, -8.843], [2.166, 8.471, -8.725], [-2.034, 8.293, -8.766], [0.026, 8.336, -7.291], [-4.193, 4.191, -7.361], [-4.25, 8.339, -7.481], [0.122, 0.001, -7.316], [0.018, 4.151, -7.451], [-4.181, 2.108, -5.894], [-4.205, 6.292, -5.931], [-4.179, 10.398, -5.94], [0.022, 2.109, -5.909], [0.019, 6.207, -5.915], [2.087, 6.262, -4.428], [-2.087, 2.087, -4.428], [-2.087, 6.262, -4.428], [-2.087, 10.436, -4.428], [-6.262, 6.262, -4.428], [2.087, 8.349, -2.952], [-2.087, 4.174, -2.952], [-2.087, 8.349, -2.952], [-6.262, 4.174, -2.952], [2.087, 4.174, -2.952], [-4.174, 8.349, -1.476], [0.0, 0.0, -1.476], [0.0, 4.174, -1.476], [0.0, 8.349, -1.476], [-4.174, 4.174, -1.476], [-4.174, 10.436, 0.0], [0.0, 2.087, 0.0], [0.0, 6.262, 0.0], [-4.174, 2.087, 0.0], [-4.174, 6.262, 0.0], [-2.087, 6.262, 1.476], [-2.087, 10.436, 1.476], [-6.262, 6.262, 1.476], [2.087, 6.262, 1.476], [-2.087, 2.087, 1.476], [-2.087, 8.349, 2.952], [-6.262, 4.174, 2.952], [2.087, 4.174, 2.952], [2.087, 8.349, 2.952], [-2.087, 4.174, 2.952], [0.0, 4.174, 4.428], [0.0, 8.349, 4.428], [-4.174, 4.174, 4.428], [-4.174, 8.349, 4.428], [0.0, 0.0, 4.428], [0.01, 6.251, 5.912], [-4.157, 2.098, 5.935], [-4.184, 6.244, 5.91], [-4.169, 10.451, 5.938], [-0.028, 2.086, 5.9], [-6.293, 6.308, 7.331], [2.081, 6.292, 7.396], [-2.077, 2.072, 7.404], [-2.087, 6.203, 7.358], [-2.071, 10.487, 7.406], [-2.197, 8.301, 8.747], [-6.116, 4.287, 8.94], [2.008, 4.182, 8.944], [2.13, 8.334, 8.98], [-1.924, 4.178, 8.995], [-0.205, 8.336, 10.292], [-4.169, 8.312, 10.416], [-3.99, 4.473, 10.615], [-1.966, 2.072, 10.698], [0.072, 4.847, 10.724], [-6.54, 6.226, 10.739], [-2.605, 11.026, 10.979], [2.462, 6.987, 11.343], [-0.125, 10.422, 11.892], [-4.405, 6.609, 12.313], [-0.447, 0.63, 12.328], [0.063, 2.777, 12.512], [-6.185, 8.34, 12.743], [-0.082, 8.014, 13.278], [-3.787, 9.339, 13.26], [-0.08, 5.349, 13.275], [-7.035, 3.966, 13.364], [-2.166, 1.704, 13.35], [-4.062, 4.267, 13.576], [-2.498, 6.904, 13.445], [-6.241, 6.174, 13.483], [-1.42, 10.404, 13.653], [2.004, 6.121, 13.811], [-1.452, 3.687, 13.848], [3.161, 8.361, 15.046], [-2.031, 8.543, 15.122], [0.99, 3.961, 15.281], [-4.41, 6.958, 15.378], [-6.691, 5.451, 15.535], [-1.683, 5.636, 15.606], [0.744, 6.803, 15.56], [-5.017, 9.624, 15.565], [0.378, 9.904, 15.648], [-2.426, 11.206, 15.831], [-1.545, 2.68, 15.757], [-4.087, 4.252, 16.101], [-3.884, 11.913, 17.767], [-5.861, 7.758, 17.53], [1.881, 9.07, 17.626], [-0.173, 4.948, 17.646], [-0.894, 10.584, 17.879], [-3.119, 6.272, 17.817], [2.168, 6.332, 17.694], [0.075, 2.047, 17.632], [-0.649, 7.748, 17.672], [-2.615, 3.528, 17.965], [-3.444, 8.988, 17.69], [-5.531, 5.031, 17.898], [-4.676, 9.776, 19.919], [-6.97, 5.652, 19.915], [0.758, 7.01, 19.841], [-1.118, 2.778, 19.931], [-2.059, 8.424, 19.939], [-4.183, 4.284, 19.957], [1.138, 4.197, 19.834], [3.197, 8.396, 19.95], [-1.617, 5.701, 19.935], [0.41, 9.729, 19.918], [-4.452, 7.081, 20.047], [-2.4, 11.128, 19.977], [-5.846, 7.684, 22.342], [-3.753, 11.696, 22.262], [-0.239, 4.878, 22.153], [1.788, 9.098, 22.139], [-3.168, 6.219, 22.162], [-0.939, 10.504, 22.204], [0.126, 2.12, 22.078], [2.193, 6.202, 22.003], [-2.711, 3.52, 21.919], [-0.542, 7.694, 22.087], [-5.569, 4.904, 22.093], [-3.31, 9.009, 22.376]]}, "structure_relaxed_in_r2scan": {"lattice_angstrom": [[4.174, 8.349, 0.0], [-8.349, 4.174, 0.0], [0.346, 0.931, 39.53]], "species": ["Ni", "Ni", "Ni", "Sc", "Ni", "Ni", "Sc", "Sc", "Sc", "Sc", "Sc", "Ni", "P", "P", "P", "Ni", "Sc", "Ni", "Sc", "Ni", "Sc", "Ni", "Ni", "P", "Sc", "P", "Sc", "In", "Sc", "In", "In", "In", "In", "P", "P", "P", "P", "P", "In", "In", "In", "In", "In", "P", "P", "P", "P", "P", "In", "In", "In", "In", "In", "P", "P", "P", "P", "P", "In", "In", "In", "In", "In", "P", "P", "P", "P", "P", "In", "In", "In", "In", "In", "P", "P", "P", "P", "P", "In", "In", "In", "In", "In", "P", "P", "P", "P", "P", "In", "In", "In", "In", "In", "P", "P", "P", "P", "P", "In", "In", "In", "Sc", "In", "Sc", "In", "Sc", "Ni", "Ni", "P", "Ni", "Ni", "Sc", "Sc", "Ni", "Ni", "Ni", "Sc", "P", "P", "P", "P", "P", "Sc", "Ni", "Sc", "Sc", "Ni", "Sc", "Ni", "Ni", "Sc", "Sc", "Ni", "Ni", "Ni", "Ni", "Ni", "Ni", "Ni", "Ni", "Sc", "Sc", "Sc", "Sc", "Sc", "Sc", "Ni", "Ni", "Ni", "Ni", "Ni", "Ni", "Sc", "Sc", "Sc", "Sc", "Sc", "Sc", "Ni", "Ni", "Ni", "Ni", "Ni", "Ni", "Sc", "Sc", "Sc", "Sc", "Sc", "Sc"], "cartesian_positions_angstrom": [[-1.667, 1.967, -15.639], [-4.375, 3.265, -15.491], [0.464, 6.008, -15.374], [2.803, 7.418, -15.243], [-5.219, 8.943, -15.236], [-7.46, 4.777, -15.156], [-2.605, 10.442, -15.028], [-2.086, 4.64, -15.238], [-4.944, 5.862, -15.044], [0.752, 3.305, -15.072], [0.176, 8.992, -15.118], [-1.791, 7.274, -15.081], [-3.481, 8.049, -14.029], [1.71, 5.402, -13.542], [-3.93, 12.146, -13.2], [-5.573, 7.602, -13.142], [-1.399, 1.777, -13.193], [-1.694, 8.966, -12.873], [-4.397, 3.273, -12.948], [-7.058, 5.732, -12.899], [-0.483, 6.583, -12.888], [-3.284, 6.191, -12.715], [2.092, 7.559, -12.686], [-1.91, 4.335, -12.654], [-4.387, 9.788, -12.294], [0.486, 9.125, -12.395], [0.603, 3.802, -11.532], [-5.278, 6.072, -10.992], [-8.288, 4.296, -10.632], [-2.207, 10.24, -10.444], [-2.028, 2.238, -10.328], [-2.054, 6.374, -10.337], [1.494, 6.522, -10.329], [2.057, 4.111, -9.198], [-6.182, 4.197, -9.057], [-2.14, 4.266, -8.816], [2.14, 8.439, -8.739], [-2.02, 8.374, -8.732], [0.021, 8.36, -7.253], [-4.208, 4.208, -7.367], [-4.249, 8.356, -7.516], [0.117, -0.025, -7.318], [0.057, 4.13, -7.495], [-4.177, 2.135, -5.868], [-4.205, 6.312, -5.924], [-4.18, 10.388, -5.917], [0.022, 2.098, -5.913], [0.022, 6.194, -5.912], [2.087, 6.262, -4.428], [-2.087, 2.087, -4.428], [-2.087, 6.262, -4.428], [-2.087, 10.436, -4.428], [-6.262, 6.262, -4.428], [2.087, 8.349, -2.952], [-2.087, 4.174, -2.952], [-2.087, 8.349, -2.952], [-6.262, 4.174, -2.952], [2.087, 4.174, -2.952], [-4.174, 8.349, -1.476], [0.0, 0.0, -1.476], [0.0, 4.174, -1.476], [0.0, 8.349, -1.476], [-4.174, 4.174, -1.476], [-4.174, 10.436, 0.0], [0.0, 2.087, 0.0], [0.0, 6.262, 0.0], [-4.174, 2.087, 0.0], [-4.174, 6.262, 0.0], [-2.087, 6.262, 1.476], [-2.087, 10.436, 1.476], [-6.262, 6.262, 1.476], [2.087, 6.262, 1.476], [-2.087, 2.087, 1.476], [-2.087, 8.349, 2.952], [-6.262, 4.174, 2.952], [2.087, 4.174, 2.952], [2.087, 8.349, 2.952], [-2.087, 4.174, 2.952], [0.0, 4.174, 4.428], [0.0, 8.349, 4.428], [-4.174, 4.174, 4.428], [-4.174, 8.349, 4.428], [0.0, 0.0, 4.428], [-0.001, 6.254, 5.912], [-4.167, 2.094, 5.928], [-4.18, 6.248, 5.895], [-4.166, 10.449, 5.924], [-0.036, 2.085, 5.888], [-6.296, 6.299, 7.322], [2.086, 6.278, 7.395], [-2.085, 2.083, 7.409], [-2.097, 6.209, 7.383], [-2.074, 10.47, 7.42], [-2.218, 8.302, 8.793], [-6.144, 4.27, 8.922], [1.993, 4.167, 8.917], [2.127, 8.334, 8.963], [-1.932, 4.175, 9.003], [-0.193, 8.302, 10.303], [-4.244, 8.322, 10.436], [-4.022, 4.43, 10.567], [-1.942, 2.048, 10.703], [0.089, 4.78, 10.72], [-6.576, 6.165, 10.791], [-2.599, 11.019, 10.984], [2.472, 7.0, 11.35], [-0.132, 10.387, 11.881], [-4.397, 6.584, 12.301], [-0.442, 0.661, 12.358], [0.028, 2.818, 12.506], [-6.178, 8.321, 12.729], [-0.093, 8.01, 13.322], [-3.783, 9.347, 13.253], [-0.18, 5.374, 13.279], [-6.998, 3.984, 13.303], [-2.182, 1.701, 13.343], [-4.066, 4.27, 13.556], [-2.485, 6.853, 13.437], [-6.23, 6.166, 13.511], [-1.436, 10.435, 13.639], [1.967, 6.107, 13.787], [-1.487, 3.661, 13.912], [3.136, 8.345, 15.016], [-2.044, 8.572, 15.066], [0.983, 3.957, 15.259], [-4.407, 6.958, 15.367], [-6.735, 5.45, 15.557], [-1.682, 5.661, 15.601], [0.743, 6.744, 15.556], [-5.03, 9.602, 15.527], [0.384, 9.92, 15.642], [-2.412, 11.236, 15.806], [-1.507, 2.621, 15.799], [-4.079, 4.259, 16.101], [-3.862, 11.966, 17.73], [-5.859, 7.752, 17.535], [1.891, 9.1, 17.641], [-0.156, 4.938, 17.655], [-0.889, 10.566, 17.88], [-3.116, 6.287, 17.821], [2.182, 6.331, 17.655], [0.094, 2.073, 17.672], [-0.623, 7.746, 17.658], [-2.613, 3.539, 17.962], [-3.429, 9.004, 17.649], [-5.515, 5.034, 17.881], [-4.67, 9.822, 19.893], [-6.909, 5.7, 19.931], [0.796, 7.047, 19.846], [-1.106, 2.816, 19.938], [-2.033, 8.46, 19.923], [-4.182, 4.318, 19.968], [1.153, 4.227, 19.845], [3.228, 8.402, 19.938], [-1.599, 5.716, 19.935], [0.426, 9.738, 19.919], [-4.436, 7.099, 20.025], [-2.387, 11.16, 19.972], [-5.842, 7.684, 22.308], [-3.736, 11.715, 22.29], [-0.214, 4.874, 22.141], [1.814, 9.122, 22.128], [-3.154, 6.242, 22.145], [-0.95, 10.537, 22.19], [0.124, 2.121, 22.082], [2.211, 6.221, 22.03], [-2.715, 3.533, 21.935], [-0.541, 7.712, 22.097], [-5.568, 4.921, 22.125], [-3.324, 9.042, 22.354]]}}, {"contact_face": "(110)", "contact_strains_percent": [-0.5, -6.2], "area_angstrom2": 52.3, "formula": "In24Ni22P29Sc24", "electron_barrier_eV": 0.06, "hole_barrier_eV": 1.28, "interface_energy_J_per_m2": -1.22, "rough_electron_barriers_at_the_semiconductors_upper_and_lower_faces_from_the_field_in_its_middle_eV": [0.2, -0.08], "k_mesh": [6, 4, 1], "largest_force_eV_per_angstrom": 0.082, "relaxation_settled": true, "thickest_mixed_layer_angstrom": 3.8, "contact_atoms": 46, "contact_atoms_over_3.6_angstrom_from_the_semiconductors": 21, "structure_from_the_learned_potential": {"lattice_angstrom": [[4.174, 4.174, 0.0], [-8.349, 4.174, 0.0], [-1.867, -1.0, 38.177]], "species": ["Ni", "Ni", "Sc", "Ni", "Sc", "Sc", "Ni", "Sc", "P", "P", "Ni", "P", "Sc", "Sc", "Ni", "P", "Ni", "P", "Sc", "In", "In", "Sc", "In", "P", "P", "P", "In", "In", "In", "P", "P", "P", "In", "In", "In", "P", "P", "P", "In", "In", "In", "P", "P", "P", "In", "In", "In", "P", "P", "P", "In", "In", "In", "P", "P", "P", "In", "In", "In", "P", "P", "P", "In", "In", "Sc", "In", "Sc", "Ni", "Ni", "P", "Ni", "Sc", "P", "Sc", "P", "Sc", "Ni", "Sc", "Ni", "Sc", "Sc", "Ni", "Ni", "Sc", "Sc", "Sc", "Sc", "Ni", "Ni", "Ni", "Ni", "Sc", "Sc", "Sc", "Sc", "Ni", "Ni", "Ni", "Ni"], "cartesian_positions_angstrom": [[1.583, 2.218, -16.266], [-1.619, 5.083, -16.224], [-1.005, 2.527, -16.005], [3.48, 4.139, -16.031], [-4.088, 5.698, -15.692], [-6.471, 3.89, -15.81], [-3.835, 3.106, -15.894], [0.946, 4.737, -15.51], [-1.198, 6.096, -14.416], [-4.306, 7.643, -13.926], [-1.244, 1.167, -13.761], [-4.572, 4.006, -13.742], [1.522, 2.052, -13.568], [-1.969, 3.833, -13.311], [-6.524, 3.269, -12.952], [1.108, 4.534, -12.833], [-0.339, 6.121, -12.346], [-0.608, 2.083, -11.88], [3.493, 3.827, -11.393], [-5.651, 5.142, -11.064], [-2.462, 6.116, -10.68], [-0.005, 4.02, -10.52], [-2.85, 2.425, -10.371], [2.07, 4.226, -9.035], [-2.045, 4.277, -8.798], [-6.296, 3.922, -8.905], [-4.256, 4.192, -7.378], [4.156, 4.2, -7.465], [0.1, 4.176, -7.297], [-4.2, 6.299, -5.945], [0.003, 2.054, -5.921], [-4.157, 2.108, -5.903], [-2.087, 2.087, -4.428], [-2.087, 6.262, -4.428], [-6.262, 6.262, -4.428], [-2.087, 4.174, -2.952], [-6.262, 4.174, -2.952], [2.087, 4.174, -2.952], [4.174, 4.174, -1.476], [0.0, 4.174, -1.476], [-4.174, 4.174, -1.476], [0.0, 2.087, 0.0], [-4.174, 2.087, 0.0], [-4.174, 6.262, 0.0], [-2.087, 6.262, 1.476], [2.087, 2.087, 1.476], [-2.087, 2.087, 1.476], [-6.262, 4.174, 2.952], [2.087, 4.174, 2.952], [-2.087, 4.174, 2.952], [0.0, 4.174, 4.428], [-4.174, 4.174, 4.428], [0.0, 0.0, 4.428], [-4.148, 2.07, 5.911], [-4.231, 6.27, 5.918], [0.049, 2.098, 5.906], [2.062, 2.14, 7.486], [-2.027, 1.992, 7.356], [-2.1, 6.285, 7.312], [-6.44, 4.138, 8.852], [-2.22, 4.125, 8.773], [2.186, 4.254, 9.111], [-0.348, 4.841, 10.332], [-4.336, 4.342, 10.311], [-3.973, 7.586, 10.716], [1.072, 2.232, 11.142], [-1.932, 2.022, 11.144], [-2.71, 5.23, 12.231], [-4.478, 2.563, 12.268], [2.491, 3.935, 12.596], [0.404, 0.492, 13.012], [-5.165, 5.497, 13.119], [-2.319, 7.179, 13.155], [-0.108, 4.333, 13.217], [-2.616, 3.257, 13.344], [-2.527, 5.285, 15.179], [-7.097, 3.732, 15.281], [2.752, 4.319, 15.165], [-1.795, 2.765, 15.485], [-4.486, 3.04, 15.203], [0.826, 2.114, 15.263], [0.104, 4.655, 15.74], [-5.029, 5.752, 15.687], [-4.0, 6.905, 17.678], [-2.922, 1.636, 17.698], [-6.039, 4.676, 17.713], [-0.87, 3.707, 17.839], [-3.468, 4.244, 17.459], [1.759, 3.17, 17.446], [-1.414, 6.261, 17.422], [-0.321, 1.142, 17.344], [2.76, 4.235, 19.815], [-4.543, 3.056, 19.867], [0.762, 2.09, 19.839], [-2.534, 5.301, 19.908], [-5.062, 5.748, 20.185], [0.084, 4.603, 20.263], [-7.119, 3.715, 20.197], [-1.884, 2.727, 20.164]]}, "structure_relaxed_in_r2scan": {"lattice_angstrom": [[4.174, 4.174, 0.0], [-8.349, 4.174, 0.0], [-1.867, -1.048, 38.269]], "species": ["Ni", "Ni", "Sc", "Ni", "Sc", "Sc", "Ni", "Sc", "P", "P", "Ni", "P", "Sc", "Sc", "Ni", "P", "Ni", "P", "Sc", "In", "In", "Sc", "In", "P", "P", "P", "In", "In", "In", "P", "P", "P", "In", "In", "In", "P", "P", "P", "In", "In", "In", "P", "P", "P", "In", "In", "In", "P", "P", "P", "In", "In", "In", "P", "P", "P", "In", "In", "In", "P", "P", "P", "In", "In", "Sc", "In", "Sc", "Ni", "Ni", "P", "Ni", "Sc", "P", "Sc", "P", "Sc", "Ni", "Sc", "Ni", "Sc", "Sc", "Ni", "Ni", "Sc", "Sc", "Sc", "Sc", "Ni", "Ni", "Ni", "Ni", "Sc", "Sc", "Sc", "Sc", "Ni", "Ni", "Ni", "Ni"], "cartesian_positions_angstrom": [[1.598, 2.201, -16.256], [-1.52, 5.224, -16.259], [-1.024, 2.58, -15.976], [3.569, 4.214, -16.024], [-4.067, 5.687, -15.611], [-6.397, 3.861, -15.791], [-3.797, 3.058, -15.947], [0.996, 4.715, -15.566], [-1.335, 5.996, -14.306], [-4.286, 7.667, -13.935], [-1.242, 1.178, -13.747], [-4.538, 3.905, -13.756], [1.432, 2.042, -13.546], [-1.966, 3.76, -13.234], [-6.517, 3.33, -12.949], [1.033, 4.574, -12.913], [-0.353, 6.164, -12.283], [-0.602, 2.028, -11.809], [3.491, 3.76, -11.382], [-5.699, 5.139, -11.059], [-2.47, 6.111, -10.652], [0.011, 4.017, -10.546], [-2.794, 2.358, -10.301], [2.052, 4.166, -9.01], [-2.05, 4.261, -8.787], [-6.281, 3.912, -8.889], [-4.246, 4.202, -7.377], [4.167, 4.209, -7.476], [0.067, 4.165, -7.29], [-4.194, 6.308, -5.931], [-0.0, 2.054, -5.902], [-4.157, 2.109, -5.894], [-2.087, 2.087, -4.428], [-2.087, 6.262, -4.428], [-6.262, 6.262, -4.428], [-2.087, 4.174, -2.952], [-6.262, 4.174, -2.952], [2.087, 4.174, -2.952], [4.174, 4.174, -1.476], [0.0, 4.174, -1.476], [-4.174, 4.174, -1.476], [0.0, 2.087, 0.0], [-4.174, 2.087, 0.0], [-4.174, 6.262, 0.0], [-2.087, 6.262, 1.476], [2.087, 2.087, 1.476], [-2.087, 2.087, 1.476], [-6.262, 4.174, 2.952], [2.087, 4.174, 2.952], [-2.087, 4.174, 2.952], [0.0, 4.174, 4.428], [-4.174, 4.174, 4.428], [0.0, 0.0, 4.428], [-4.145, 2.075, 5.902], [-4.232, 6.273, 5.911], [0.048, 2.095, 5.894], [2.062, 2.143, 7.482], [-2.022, 1.995, 7.354], [-2.1, 6.318, 7.313], [-6.395, 4.164, 8.889], [-2.188, 4.147, 8.726], [2.164, 4.257, 9.097], [-0.339, 4.81, 10.321], [-4.257, 4.325, 10.292], [-4.013, 7.589, 10.7], [1.02, 2.206, 11.215], [-1.93, 2.004, 11.195], [-2.796, 5.193, 12.284], [-4.414, 2.616, 12.283], [2.484, 3.903, 12.602], [0.408, 0.407, 13.001], [-5.211, 5.446, 13.091], [-2.288, 7.115, 13.164], [-0.104, 4.424, 13.203], [-2.589, 3.247, 13.37], [-2.533, 5.254, 15.202], [-7.094, 3.691, 15.315], [2.77, 4.23, 15.175], [-1.825, 2.688, 15.479], [-4.502, 3.04, 15.212], [0.757, 2.09, 15.198], [0.111, 4.656, 15.716], [-5.059, 5.716, 15.669], [-4.012, 6.848, 17.718], [-2.939, 1.579, 17.767], [-6.078, 4.67, 17.713], [-0.86, 3.634, 17.795], [-3.48, 4.202, 17.468], [1.751, 3.148, 17.392], [-1.407, 6.248, 17.43], [-0.342, 1.076, 17.304], [2.8, 4.213, 19.911], [-4.53, 3.101, 19.964], [0.78, 2.086, 19.948], [-2.459, 5.272, 19.932], [-5.026, 5.744, 20.329], [0.121, 4.626, 20.335], [-7.104, 3.689, 20.31], [-1.87, 2.7, 20.27]]}}, {"contact_face": "(100)", "contact_strains_percent": [-1.1, -1.1], "area_angstrom2": 87.1, "formula": "In40Ni35P46Sc41", "electron_barrier_eV": -0.02, "hole_barrier_eV": 1.35, "interface_energy_J_per_m2": -0.9, "rough_electron_barriers_at_the_semiconductors_upper_and_lower_faces_from_the_field_in_its_middle_eV": [0.06, -0.09], "k_mesh": [4, 4, 1], "largest_force_eV_per_angstrom": 0.105, "relaxation_settled": true, "thickest_mixed_layer_angstrom": 4.5, "contact_atoms": 76, "contact_atoms_over_3.6_angstrom_from_the_semiconductors": 30, "structure_from_the_learned_potential": {"lattice_angstrom": [[4.174, 8.349, 0.0], [-8.349, 4.174, 0.0], [3.943, -1.974, 38.201]], "species": ["Sc", "Sc", "Sc", "Sc", "Sc", "Sc", "Sc", "Sc", "Sc", "Ni", "P", "Ni", "Ni", "P", "Ni", "Ni", "Ni", "Ni", "Ni", "P", "P", "Sc", "Sc", "Sc", "Sc", "Ni", "Sc", "Sc", "P", "P", "Sc", "Sc", "In", "In", "In", "In", "In", "P", "P", "P", "P", "P", "In", "In", "In", "In", "In", "P", "P", "P", "P", "P", "In", "In", "In", "In", "In", "P", "P", "P", "P", "P", "In", "In", "In", "In", "In", "P", "P", "P", "P", "P", "In", "In", "In", "In", "In", "P", "P", "P", "P", "P", "In", "In", "In", "In", "In", "P", "P", "P", "P", "P", "In", "In", "In", "In", "In", "P", "P", "P", "P", "P", "In", "In", "In", "In", "Sc", "Sc", "In", "Sc", "Sc", "Sc", "P", "P", "P", "P", "P", "Ni", "Ni", "Sc", "Ni", "Ni", "Ni", "Ni", "Ni", "Ni", "Sc", "Sc", "Sc", "Sc", "Sc", "Sc", "Sc", "Sc", "Sc", "Ni", "Ni", "Ni", "Ni", "Ni", "Ni", "Ni", "Ni", "Ni", "Sc", "Sc", "Sc", "Sc", "Sc", "Sc", "Sc", "Sc", "Sc", "Ni", "Ni", "Ni", "Ni", "Ni", "Ni", "Ni", "Ni", "Ni"], "cartesian_positions_angstrom": [[-6.954, 4.818, -16.745], [-1.68, 8.992, -16.65], [-4.46, 10.336, -16.645], [-5.771, 7.436, -16.388], [-3.002, 6.3, -16.396], [-4.34, 3.653, -16.265], [-0.231, 4.804, -16.002], [-1.728, 2.212, -15.943], [1.151, 7.685, -15.774], [-2.398, 10.94, -15.282], [3.733, 8.344, -15.123], [-0.104, 9.878, -14.923], [-3.912, 8.347, -14.829], [2.11, 5.36, -14.797], [-1.358, 7.32, -14.726], [0.6, 2.011, -14.727], [-4.775, 5.757, -14.424], [-2.332, 4.879, -14.406], [-4.546, 10.671, -13.91], [-0.808, 3.404, -13.555], [0.427, 8.586, -13.249], [-6.344, 7.542, -13.202], [-6.6, 4.199, -13.4], [-2.181, 9.322, -13.174], [-0.066, 5.987, -13.065], [-3.023, 6.788, -12.896], [-3.521, 3.144, -12.894], [-1.213, 0.688, -12.766], [-4.748, 5.669, -12.086], [-4.071, 10.823, -11.747], [-4.17, 8.236, -10.811], [0.118, 8.539, -10.686], [-1.794, 6.08, -10.644], [1.774, 6.035, -10.661], [-1.6, 10.955, -10.594], [-7.03, 6.116, -10.417], [-1.736, 2.219, -10.321], [-2.099, 8.361, -9.098], [-6.139, 8.25, -8.957], [1.985, 8.227, -8.931], [-2.043, 4.257, -8.846], [-6.288, 4.266, -8.785], [-0.048, 8.34, -7.349], [-4.161, 4.217, -7.387], [-4.102, 8.341, -7.359], [-0.061, -0.049, -7.398], [0.06, 4.183, -7.399], [-4.188, 2.102, -5.936], [-4.154, 6.274, -5.902], [-4.178, 10.418, -5.916], [-0.004, 2.07, -5.95], [0.004, 6.253, -5.915], [2.087, 6.262, -4.428], [-2.087, 2.087, -4.428], [-2.087, 6.262, -4.428], [-2.087, 10.436, -4.428], [-6.262, 6.262, -4.428], [2.087, 8.349, -2.952], [-2.087, 4.174, -2.952], [-2.087, 8.349, -2.952], [-6.262, 4.174, -2.952], [2.087, 4.174, -2.952], [-4.174, 8.349, -1.476], [0.0, 0.0, -1.476], [0.0, 4.174, -1.476], [0.0, 8.349, -1.476], [-4.174, 4.174, -1.476], [-4.174, 10.436, 0.0], [0.0, 2.087, 0.0], [0.0, 6.262, 0.0], [-4.174, 2.087, 0.0], [-4.174, 6.262, 0.0], [-2.087, 6.262, 1.476], [-2.087, 10.436, 1.476], [-6.262, 6.262, 1.476], [2.087, 6.262, 1.476], [-2.087, 2.087, 1.476], [-2.087, 8.349, 2.952], [-6.262, 4.174, 2.952], [2.087, 4.174, 2.952], [2.087, 8.349, 2.952], [-2.087, 4.174, 2.952], [0.0, 4.174, 4.428], [0.0, 8.349, 4.428], [-4.174, 4.174, 4.428], [-4.174, 8.349, 4.428], [0.0, 0.0, 4.428], [0.026, 6.247, 5.914], [-4.097, 2.105, 5.929], [-4.151, 6.25, 5.957], [-4.238, 10.416, 5.934], [-0.072, 2.107, 5.858], [-6.347, 6.322, 7.283], [2.04, 6.238, 7.491], [-2.028, 2.135, 7.49], [-2.018, 6.154, 7.401], [-2.075, 10.466, 7.257], [-6.403, 4.195, 8.705], [1.783, 4.087, 8.933], [2.138, 8.369, 8.946], [-1.924, 8.359, 8.78], [-1.944, 4.175, 9.289], [-4.389, 5.0, 9.944], [-4.233, 8.265, 9.992], [0.104, 9.412, 10.211], [-4.112, 12.542, 10.506], [-1.784, 6.667, 10.814], [0.087, 3.715, 11.104], [2.403, 6.1, 11.379], [-3.012, 10.15, 12.316], [-3.143, 3.131, 11.993], [-4.729, 6.617, 12.444], [-1.178, 1.632, 12.784], [-0.895, 8.538, 12.75], [-5.526, 4.077, 12.575], [-2.053, 5.292, 12.922], [1.395, 3.436, 13.421], [-7.333, 5.359, 12.684], [3.478, 7.679, 13.287], [0.359, 6.187, 13.333], [-0.866, 3.665, 13.922], [-2.554, 7.356, 13.774], [1.19, 8.924, 13.483], [-5.273, 9.193, 13.828], [-0.855, 10.57, 13.821], [-3.885, 4.781, 14.115], [-0.25, 1.504, 15.365], [-3.282, 9.792, 15.412], [2.412, 7.165, 15.49], [-6.085, 4.168, 15.275], [-0.484, 8.407, 15.466], [-4.712, 7.033, 15.536], [-1.862, 5.577, 15.651], [1.054, 4.374, 15.829], [-3.071, 2.67, 15.41], [-1.051, 3.432, 17.085], [-6.68, 6.239, 17.163], [-4.054, 4.812, 16.861], [1.76, 9.128, 17.151], [-3.835, 11.863, 17.101], [-1.165, 10.554, 16.834], [0.202, 6.431, 17.141], [-5.072, 9.136, 17.143], [-2.587, 7.81, 16.995], [-0.351, 1.4, 18.703], [-5.95, 4.195, 18.745], [-3.264, 2.856, 18.492], [2.406, 6.983, 18.581], [-3.13, 9.818, 18.907], [-0.481, 8.477, 18.555], [1.061, 4.238, 18.753], [-4.58, 7.001, 18.741], [-1.94, 5.642, 18.684], [-1.037, 3.578, 19.951], [-6.594, 6.308, 20.33], [-4.1, 5.023, 20.505], [1.677, 9.075, 20.054], [-3.805, 11.916, 20.486], [-1.268, 10.729, 20.648], [0.125, 6.32, 20.026], [-5.114, 8.994, 20.436], [-2.733, 7.628, 20.456]]}, "structure_relaxed_in_r2scan": {"lattice_angstrom": [[4.174, 8.349, 0.0], [-8.349, 4.174, 0.0], [3.942, -1.984, 38.208]], "species": ["Sc", "Sc", "Sc", "Sc", "Sc", "Sc", "Sc", "Sc", "Sc", "Ni", "P", "Ni", "Ni", "P", "Ni", "Ni", "Ni", "Ni", "Ni", "P", "P", "Sc", "Sc", "Sc", "Sc", "Ni", "Sc", "Sc", "P", "P", "Sc", "Sc", "In", "In", "In", "In", "In", "P", "P", "P", "P", "P", "In", "In", "In", "In", "In", "P", "P", "P", "P", "P", "In", "In", "In", "In", "In", "P", "P", "P", "P", "P", "In", "In", "In", "In", "In", "P", "P", "P", "P", "P", "In", "In", "In", "In", "In", "P", "P", "P", "P", "P", "In", "In", "In", "In", "In", "P", "P", "P", "P", "P", "In", "In", "In", "In", "In", "P", "P", "P", "P", "P", "In", "In", "In", "In", "Sc", "Sc", "In", "Sc", "Sc", "Sc", "P", "P", "P", "P", "P", "Ni", "Ni", "Sc", "Ni", "Ni", "Ni", "Ni", "Ni", "Ni", "Sc", "Sc", "Sc", "Sc", "Sc", "Sc", "Sc", "Sc", "Sc", "Ni", "Ni", "Ni", "Ni", "Ni", "Ni", "Ni", "Ni", "Ni", "Sc", "Sc", "Sc", "Sc", "Sc", "Sc", "Sc", "Sc", "Sc", "Ni", "Ni", "Ni", "Ni", "Ni", "Ni", "Ni", "Ni", "Ni"], "cartesian_positions_angstrom": [[-6.985, 4.847, -16.746], [-1.67, 8.996, -16.654], [-4.482, 10.378, -16.66], [-5.771, 7.466, -16.39], [-3.015, 6.308, -16.388], [-4.383, 3.655, -16.211], [-0.182, 4.832, -16.028], [-1.727, 2.236, -15.935], [1.159, 7.695, -15.739], [-2.408, 10.887, -15.284], [3.711, 8.377, -15.114], [-0.096, 9.857, -14.886], [-3.877, 8.37, -14.82], [2.123, 5.38, -14.773], [-1.366, 7.32, -14.756], [0.594, 2.011, -14.687], [-4.761, 5.786, -14.429], [-2.323, 4.843, -14.436], [-4.514, 10.698, -13.917], [-0.796, 3.409, -13.565], [0.427, 8.582, -13.196], [-6.337, 7.59, -13.178], [-6.542, 4.204, -13.464], [-2.169, 9.281, -13.156], [-0.105, 5.988, -13.058], [-3.046, 6.731, -12.89], [-3.483, 3.168, -12.89], [-1.206, 0.66, -12.742], [-4.786, 5.672, -12.077], [-4.044, 10.816, -11.756], [-4.173, 8.27, -10.764], [0.11, 8.517, -10.637], [-1.802, 6.112, -10.636], [1.707, 5.871, -10.76], [-1.592, 10.987, -10.636], [-7.024, 6.131, -10.42], [-1.768, 2.215, -10.301], [-2.104, 8.348, -9.045], [-6.156, 8.236, -8.906], [1.997, 8.235, -8.934], [-2.044, 4.269, -8.851], [-6.292, 4.259, -8.794], [-0.033, 8.352, -7.35], [-4.163, 4.217, -7.414], [-4.126, 8.336, -7.342], [-0.064, -0.058, -7.422], [0.056, 4.18, -7.402], [-4.187, 2.114, -5.921], [-4.154, 6.26, -5.884], [-4.178, 10.426, -5.897], [-0.008, 2.061, -5.937], [0.004, 6.257, -5.903], [2.087, 6.262, -4.428], [-2.087, 2.087, -4.428], [-2.087, 6.262, -4.428], [-2.087, 10.436, -4.428], [-6.262, 6.262, -4.428], [2.087, 8.349, -2.952], [-2.087, 4.174, -2.952], [-2.087, 8.349, -2.952], [-6.262, 4.174, -2.952], [2.087, 4.174, -2.952], [-4.174, 8.349, -1.476], [0.0, 0.0, -1.476], [0.0, 4.174, -1.476], [0.0, 8.349, -1.476], [-4.174, 4.174, -1.476], [-4.174, 10.436, 0.0], [0.0, 2.087, 0.0], [0.0, 6.262, 0.0], [-4.174, 2.087, 0.0], [-4.174, 6.262, 0.0], [-2.087, 6.262, 1.476], [-2.087, 10.436, 1.476], [-6.262, 6.262, 1.476], [2.087, 6.262, 1.476], [-2.087, 2.087, 1.476], [-2.087, 8.349, 2.952], [-6.262, 4.174, 2.952], [2.087, 4.174, 2.952], [2.087, 8.349, 2.952], [-2.087, 4.174, 2.952], [0.0, 4.174, 4.428], [0.0, 8.349, 4.428], [-4.174, 4.174, 4.428], [-4.174, 8.349, 4.428], [0.0, 0.0, 4.428], [0.042, 6.247, 5.9], [-4.087, 2.103, 5.916], [-4.147, 6.25, 5.938], [-4.227, 10.42, 5.911], [-0.069, 2.109, 5.849], [-6.343, 6.325, 7.282], [2.062, 6.263, 7.497], [-2.021, 2.14, 7.508], [-2.008, 6.15, 7.396], [-2.067, 10.466, 7.256], [-6.405, 4.203, 8.678], [1.826, 4.111, 8.909], [2.151, 8.382, 8.96], [-1.943, 8.349, 8.755], [-1.909, 4.178, 9.271], [-4.396, 4.947, 9.956], [-4.228, 8.281, 10.057], [0.072, 9.383, 10.211], [-4.076, 12.603, 10.526], [-1.817, 6.664, 10.808], [0.176, 3.706, 11.076], [2.411, 6.152, 11.364], [-3.043, 10.127, 12.374], [-3.124, 3.136, 11.98], [-4.737, 6.563, 12.435], [-1.186, 1.616, 12.83], [-0.911, 8.532, 12.759], [-5.54, 4.064, 12.593], [-2.078, 5.316, 12.921], [1.418, 3.414, 13.451], [-7.35, 5.38, 12.7], [3.456, 7.707, 13.304], [0.372, 6.198, 13.341], [-0.829, 3.68, 13.811], [-2.614, 7.41, 13.756], [1.165, 8.93, 13.449], [-5.3, 9.181, 13.8], [-0.841, 10.583, 13.783], [-3.904, 4.767, 14.135], [-0.266, 1.544, 15.397], [-3.304, 9.761, 15.458], [2.412, 7.164, 15.488], [-6.114, 4.168, 15.278], [-0.49, 8.425, 15.467], [-4.712, 7.02, 15.547], [-1.878, 5.567, 15.634], [1.044, 4.37, 15.844], [-3.065, 2.669, 15.377], [-1.048, 3.438, 17.122], [-6.689, 6.214, 17.176], [-4.087, 4.778, 16.823], [1.763, 9.132, 17.157], [-3.836, 11.862, 17.132], [-1.164, 10.569, 16.816], [0.169, 6.448, 17.073], [-5.068, 9.117, 17.2], [-2.576, 7.803, 17.034], [-0.357, 1.41, 18.72], [-5.944, 4.181, 18.742], [-3.236, 2.858, 18.503], [2.37, 6.996, 18.571], [-3.146, 9.818, 18.906], [-0.469, 8.484, 18.544], [1.055, 4.252, 18.771], [-4.59, 6.975, 18.736], [-1.912, 5.626, 18.672], [-1.024, 3.549, 19.975], [-6.608, 6.309, 20.342], [-4.114, 5.038, 20.497], [1.688, 9.074, 20.077], [-3.815, 11.926, 20.494], [-1.311, 10.768, 20.682], [0.111, 6.363, 20.025], [-5.093, 8.985, 20.441], [-2.712, 7.59, 20.371]]}}, {"contact_face": "(100)", "contact_strains_percent": [4.9, 4.9], "area_angstrom2": 87.1, "formula": "In40Ni32P47Sc41", "electron_barrier_eV": 0.16, "hole_barrier_eV": 1.18, "interface_energy_J_per_m2": -1.15, "rough_electron_barriers_at_the_semiconductors_upper_and_lower_faces_from_the_field_in_its_middle_eV": [0.3, 0.02], "k_mesh": [4, 4, 1], "largest_force_eV_per_angstrom": 0.069, "relaxation_settled": true, "thickest_mixed_layer_angstrom": 3.0, "contact_atoms": 73, "contact_atoms_over_3.6_angstrom_from_the_semiconductors": 34, "structure_from_the_learned_potential": {"lattice_angstrom": [[4.174, 8.349, 0.0], [-8.349, 4.174, 0.0], [2.833, -0.476, 38.964]], "species": ["Sc", "Sc", "Sc", "Sc", "Sc", "Sc", "Sc", "Sc", "Ni", "Ni", "Ni", "Ni", "Ni", "Ni", "Ni", "P", "Sc", "P", "P", "Sc", "P", "Sc", "Sc", "Sc", "Sc", "Ni", "P", "Sc", "Sc", "P", "Sc", "In", "In", "In", "In", "In", "P", "P", "P", "P", "P", "In", "In", "In", "In", "In", "P", "P", "P", "P", "P", "In", "In", "In", "In", "In", "P", "P", "P", "P", "P", "In", "In", "In", "In", "In", "P", "P", "P", "P", "P", "In", "In", "In", "In", "In", "P", "P", "P", "P", "P", "In", "In", "In", "In", "In", "P", "P", "P", "P", "P", "In", "In", "In", "In", "In", "P", "P", "P", "P", "P", "In", "In", "In", "In", "In", "P", "P", "Sc", "P", "P", "Sc", "Sc", "Sc", "Sc", "Sc", "Sc", "Sc", "P", "P", "Ni", "Ni", "Ni", "Ni", "Ni", "Ni", "Ni", "Ni", "Sc", "Sc", "Sc", "Sc", "Sc", "Sc", "Sc", "Sc", "Ni", "Ni", "Ni", "Ni", "Ni", "Ni", "Ni", "Ni", "Sc", "Sc", "Sc", "Sc", "Sc", "Sc", "Sc", "Sc", "Ni", "Ni", "Ni", "Ni", "Ni", "Ni", "Ni", "Ni"], "cartesian_positions_angstrom": [[0.226, 1.838, -16.849], [1.946, 6.142, -16.38], [-2.984, 11.435, -16.535], [1.265, 9.185, -16.44], [-2.133, 8.298, -16.41], [-1.106, 5.298, -16.326], [-3.988, 3.858, -16.296], [-5.013, 7.179, -15.994], [0.916, 3.899, -15.389], [-1.512, 2.852, -15.432], [-1.108, 10.13, -15.164], [-6.422, 5.217, -15.13], [-0.15, 7.548, -14.939], [-0.457, 0.276, -14.778], [-2.4, 6.33, -14.354], [-4.336, 5.262, -14.217], [-4.332, 10.024, -14.216], [1.91, 7.666, -14.044], [-1.581, 4.22, -13.678], [-2.967, 1.868, -13.601], [-6.123, 8.287, -13.628], [-6.081, 3.536, -13.275], [0.26, 2.319, -13.287], [-1.623, 8.638, -13.078], [0.319, 5.835, -13.041], [-5.494, 6.31, -12.79], [-3.48, 10.236, -11.849], [-3.395, 4.763, -11.805], [3.175, 7.969, -11.73], [-4.331, 2.282, -11.546], [-4.999, 8.291, -11.246], [-6.708, 5.755, -10.643], [-1.547, 6.647, -10.535], [-1.651, 2.228, -10.584], [1.334, 6.167, -10.254], [-1.952, 10.412, -9.776], [-2.122, 4.336, -9.151], [2.148, 8.388, -9.036], [-6.321, 8.109, -8.987], [-2.08, 8.238, -8.619], [-6.284, 4.26, -8.649], [0.13, 8.355, -7.357], [-4.062, 4.202, -7.408], [-4.31, 8.308, -7.348], [-0.101, 0.002, -7.332], [-0.077, 4.181, -7.491], [-4.139, 2.115, -5.929], [-4.17, 6.239, -5.891], [-4.202, 10.416, -5.915], [-0.033, 2.129, -5.933], [0.026, 6.229, -5.945], [2.087, 6.262, -4.428], [-2.087, 2.087, -4.428], [-2.087, 6.262, -4.428], [-2.087, 10.436, -4.428], [-6.262, 6.262, -4.428], [2.087, 8.349, -2.952], [-2.087, 4.174, -2.952], [-2.087, 8.349, -2.952], [-6.262, 4.174, -2.952], [2.087, 4.174, -2.952], [-4.174, 8.349, -1.476], [0.0, 0.0, -1.476], [0.0, 4.174, -1.476], [0.0, 8.349, -1.476], [-4.174, 4.174, -1.476], [-4.174, 10.436, 0.0], [0.0, 2.087, 0.0], [0.0, 6.262, 0.0], [-4.174, 2.087, 0.0], [-4.174, 6.262, 0.0], [-2.087, 6.262, 1.476], [-2.087, 10.436, 1.476], [-6.262, 6.262, 1.476], [2.087, 6.262, 1.476], [-2.087, 2.087, 1.476], [-2.087, 8.349, 2.952], [-6.262, 4.174, 2.952], [2.087, 4.174, 2.952], [2.087, 8.349, 2.952], [-2.087, 4.174, 2.952], [0.0, 4.174, 4.428], [0.0, 8.349, 4.428], [-4.174, 4.174, 4.428], [-4.174, 8.349, 4.428], [0.0, 0.0, 4.428], [0.099, 6.247, 5.874], [-4.228, 2.084, 5.909], [-4.157, 6.283, 5.924], [-4.21, 10.425, 5.938], [-0.001, 2.091, 5.914], [-6.265, 6.295, 7.392], [2.094, 6.253, 7.478], [-2.124, 2.031, 7.34], [-1.977, 6.291, 7.284], [-2.141, 10.398, 7.416], [-2.157, 4.184, 8.702], [-6.293, 4.185, 8.846], [1.878, 8.36, 8.908], [-1.981, 8.298, 8.895], [-6.206, 8.354, 9.067], [-4.0, 7.207, 10.028], [-0.116, 0.209, 10.146], [-0.161, 4.122, 10.231], [-4.166, 4.253, 10.34], [-0.136, 8.801, 10.694], [-0.878, 2.13, 11.8], [0.358, 6.05, 12.015], [-5.556, 9.156, 12.093], [-4.303, 11.323, 12.317], [-3.149, 8.105, 12.375], [-3.25, 2.711, 12.847], [-4.319, 5.956, 12.826], [1.777, 8.081, 13.184], [-2.34, 10.178, 13.5], [-0.442, 3.938, 13.571], [-7.596, 5.056, 13.574], [-1.381, 6.909, 13.779], [-6.193, 7.493, 14.078], [-5.103, 3.959, 14.138], [1.259, 5.784, 14.188], [-4.047, 8.158, 14.53], [-4.792, 10.907, 14.625], [-2.946, 4.667, 14.705], [-1.879, 1.851, 14.92], [-1.418, 8.805, 15.5], [0.618, 2.539, 15.547], [-6.679, 3.505, 15.584], [-5.335, 5.768, 16.125], [-4.221, 2.548, 16.271], [0.796, 7.695, 16.292], [1.964, 4.714, 16.414], [-0.439, 0.381, 16.539], [-2.437, 6.793, 16.67], [-1.288, 3.839, 16.59], [-3.505, 9.8, 16.622], [-3.333, 4.688, 18.034], [-2.318, 1.577, 18.047], [0.759, 2.585, 18.006], [-6.49, 3.512, 18.031], [-1.276, 8.871, 18.044], [-0.278, 5.837, 18.15], [2.674, 6.766, 18.161], [-4.476, 7.744, 18.133], [-4.404, 2.623, 19.431], [0.713, 7.89, 19.495], [-0.232, 0.482, 19.529], [-3.427, 9.867, 19.568], [-2.408, 6.797, 19.747], [-1.232, 3.597, 19.592], [1.779, 4.683, 19.53], [-5.543, 5.685, 19.228], [-3.071, 4.599, 21.082], [-2.256, 1.476, 21.029], [0.897, 2.529, 20.974], [-6.529, 3.442, 20.885], [-1.42, 8.937, 21.17], [-0.323, 5.718, 20.994], [2.813, 6.817, 21.063], [-4.593, 7.858, 21.023]]}, "structure_relaxed_in_r2scan": {"lattice_angstrom": [[4.174, 8.349, 0.0], [-8.349, 4.174, 0.0], [2.823, -0.478, 38.956]], "species": ["Sc", "Sc", "Sc", "Sc", "Sc", "Sc", "Sc", "Sc", "Ni", "Ni", "Ni", "Ni", "Ni", "Ni", "Ni", "P", "Sc", "P", "P", "Sc", "P", "Sc", "Sc", "Sc", "Sc", "Ni", "P", "Sc", "Sc", "P", "Sc", "In", "In", "In", "In", "In", "P", "P", "P", "P", "P", "In", "In", "In", "In", "In", "P", "P", "P", "P", "P", "In", "In", "In", "In", "In", "P", "P", "P", "P", "P", "In", "In", "In", "In", "In", "P", "P", "P", "P", "P", "In", "In", "In", "In", "In", "P", "P", "P", "P", "P", "In", "In", "In", "In", "In", "P", "P", "P", "P", "P", "In", "In", "In", "In", "In", "P", "P", "P", "P", "P", "In", "In", "In", "In", "In", "P", "P", "Sc", "P", "P", "Sc", "Sc", "Sc", "Sc", "Sc", "Sc", "Sc", "P", "P", "Ni", "Ni", "Ni", "Ni", "Ni", "Ni", "Ni", "Ni", "Sc", "Sc", "Sc", "Sc", "Sc", "Sc", "Sc", "Sc", "Ni", "Ni", "Ni", "Ni", "Ni", "Ni", "Ni", "Ni", "Sc", "Sc", "Sc", "Sc", "Sc", "Sc", "Sc", "Sc", "Ni", "Ni", "Ni", "Ni", "Ni", "Ni", "Ni", "Ni"], "cartesian_positions_angstrom": [[0.218, 1.867, -16.838], [1.931, 6.134, -16.367], [-2.983, 11.438, -16.512], [1.258, 9.194, -16.428], [-2.117, 8.311, -16.402], [-1.114, 5.312, -16.336], [-4.018, 3.827, -16.311], [-5.005, 7.164, -15.976], [0.915, 3.917, -15.398], [-1.543, 2.896, -15.447], [-1.092, 10.097, -15.172], [-6.434, 5.255, -15.132], [-0.154, 7.55, -14.915], [-0.469, 0.263, -14.837], [-2.403, 6.333, -14.348], [-4.314, 5.221, -14.244], [-4.339, 10.013, -14.219], [1.912, 7.67, -14.066], [-1.567, 4.238, -13.689], [-2.966, 1.885, -13.598], [-6.13, 8.282, -13.657], [-6.093, 3.521, -13.327], [0.25, 2.274, -13.308], [-1.613, 8.621, -13.05], [0.364, 5.826, -13.043], [-5.464, 6.329, -12.842], [-3.465, 10.208, -11.869], [-3.386, 4.779, -11.841], [3.175, 7.935, -11.752], [-4.382, 2.32, -11.583], [-5.116, 8.366, -11.278], [-6.698, 5.688, -10.726], [-1.526, 6.598, -10.457], [-1.68, 2.212, -10.642], [1.346, 6.216, -10.173], [-1.946, 10.416, -9.78], [-2.106, 4.295, -9.133], [2.127, 8.43, -9.004], [-6.318, 8.119, -8.971], [-2.074, 8.244, -8.605], [-6.282, 4.273, -8.665], [0.12, 8.375, -7.333], [-4.065, 4.206, -7.422], [-4.305, 8.314, -7.354], [-0.092, 0.006, -7.339], [-0.067, 4.174, -7.497], [-4.147, 2.134, -5.902], [-4.168, 6.243, -5.884], [-4.197, 10.422, -5.905], [-0.028, 2.126, -5.916], [0.021, 6.23, -5.934], [2.087, 6.262, -4.428], [-2.087, 2.087, -4.428], [-2.087, 6.262, -4.428], [-2.087, 10.436, -4.428], [-6.262, 6.262, -4.428], [2.087, 8.349, -2.952], [-2.087, 4.174, -2.952], [-2.087, 8.349, -2.952], [-6.262, 4.174, -2.952], [2.087, 4.174, -2.952], [-4.174, 8.349, -1.476], [0.0, 0.0, -1.476], [0.0, 4.174, -1.476], [0.0, 8.349, -1.476], [-4.174, 4.174, -1.476], [-4.174, 10.436, 0.0], [0.0, 2.087, 0.0], [0.0, 6.262, 0.0], [-4.174, 2.087, 0.0], [-4.174, 6.262, 0.0], [-2.087, 6.262, 1.476], [-2.087, 10.436, 1.476], [-6.262, 6.262, 1.476], [2.087, 6.262, 1.476], [-2.087, 2.087, 1.476], [-2.087, 8.349, 2.952], [-6.262, 4.174, 2.952], [2.087, 4.174, 2.952], [2.087, 8.349, 2.952], [-2.087, 4.174, 2.952], [0.0, 4.174, 4.428], [0.0, 8.349, 4.428], [-4.174, 4.174, 4.428], [-4.174, 8.349, 4.428], [0.0, 0.0, 4.428], [0.104, 6.248, 5.857], [-4.232, 2.087, 5.901], [-4.161, 6.282, 5.916], [-4.208, 10.426, 5.923], [-0.0, 2.091, 5.904], [-6.265, 6.287, 7.404], [2.094, 6.248, 7.478], [-2.122, 2.039, 7.34], [-1.97, 6.302, 7.275], [-2.148, 10.398, 7.424], [-2.146, 4.204, 8.688], [-6.286, 4.182, 8.851], [1.853, 8.357, 8.884], [-1.969, 8.294, 8.891], [-6.194, 8.345, 9.068], [-3.98, 7.194, 10.02], [-0.141, 0.184, 10.116], [-0.157, 4.144, 10.236], [-4.151, 4.21, 10.352], [-0.125, 8.798, 10.727], [-0.873, 2.123, 11.76], [0.349, 6.046, 12.006], [-5.548, 9.185, 12.097], [-4.296, 11.35, 12.306], [-3.157, 8.091, 12.383], [-3.265, 2.69, 12.882], [-4.297, 5.93, 12.844], [1.784, 8.073, 13.211], [-2.377, 10.192, 13.536], [-0.439, 3.922, 13.543], [-7.606, 5.072, 13.584], [-1.374, 6.884, 13.797], [-6.186, 7.481, 14.072], [-5.119, 3.957, 14.159], [1.261, 5.756, 14.171], [-4.038, 8.136, 14.524], [-4.808, 10.911, 14.643], [-2.976, 4.651, 14.726], [-1.912, 1.885, 14.967], [-1.418, 8.804, 15.508], [0.63, 2.556, 15.55], [-6.687, 3.498, 15.61], [-5.338, 5.77, 16.134], [-4.207, 2.547, 16.297], [0.795, 7.68, 16.303], [1.994, 4.714, 16.399], [-0.444, 0.399, 16.52], [-2.466, 6.814, 16.658], [-1.25, 3.878, 16.564], [-3.504, 9.807, 16.619], [-3.297, 4.693, 18.044], [-2.299, 1.601, 18.055], [0.779, 2.582, 18.025], [-6.486, 3.491, 18.057], [-1.291, 8.875, 18.055], [-0.317, 5.874, 18.163], [2.698, 6.77, 18.148], [-4.499, 7.731, 18.159], [-4.39, 2.615, 19.435], [0.737, 7.875, 19.481], [-0.234, 0.476, 19.528], [-3.451, 9.872, 19.576], [-2.427, 6.785, 19.753], [-1.228, 3.61, 19.581], [1.775, 4.676, 19.491], [-5.542, 5.645, 19.222], [-3.092, 4.592, 21.055], [-2.27, 1.474, 20.993], [0.897, 2.543, 20.943], [-6.52, 3.434, 20.914], [-1.429, 8.939, 21.15], [-0.3, 5.76, 20.968], [2.795, 6.808, 21.056], [-4.611, 7.868, 21.005]]}}], "notes_on_the_results": {"notes": ["in cells 1, 2, 3 and 4 the two interfaces together are rich in the semiconductor's anions, as the search could choose among a face's endings and add atoms; a real contact with fewer to draw on could have another barrier", "at electron barriers under 0.09 eV the Fermi level is inside r²SCAN's own conduction band, whose electrons may hold the barrier up", "in all of its cells the two crystals have mixed, so the interface isn't abrupt: the barrier there is that of the mixed layer found, and not of the contact's own crystal and face, and the interface energy includes the heat of that reaction, as far as this thin cell and short search let it go", "the search could add or remove atoms at the chemical potentials given, as if from a reservoir, and the interface energy includes what that gained; had the two crystals been their only source, with pure elements left over, the same cells would give −0.65 J/m², or less if those elements reacted in turn"]}, "run_times": ["structure search with the learned potential PET-MAD, 5 runs (99 to 170 atoms): 549 to 995 s each on 16 vCPUs (AMD EPYC).", "r²SCAN relaxation in our DFT code, 4 runs (99 to 170 atoms): 186 to 338 s each on 16 vCPUs (AMD EPYC).", "r²SCAN single point in our DFT code (170 atoms): 556 s on 60 vCPUs (AMD EPYC).", "r²SCAN single point in our DFT code (99 atoms): 148 s on 16 vCPUs (AMD EPYC).", "r²SCAN single point in our DFT code, 2 runs (160 to 162 atoms): 234 to 418 s each on 60 vCPUs (AMD EPYC)."]}